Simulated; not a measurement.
{"material": "amorphous Ti₀.₉B₀.₁O₁.₉₅ on GaN", "family": "amorphous insulators on GaN and silicon carbide", "design": {"channel": "GaN", "host": "Ti", "guest": "B", "share": 0.1, "nitrogen": 0}, "what": "one periodic stack of amorphous Ti₀.₉B₀.₁O₁.₉₅ and GaN(0001), with two interfaces", "formula": "Ga120Ti34B4H18N120O83", "method": "Quenched from the melt with the learned potential PET-MAD, and partly relaxed in r²SCAN with the channel's inner planes held. The barriers use this stack's line-up, HSE06 edges for the channel, and dielectric-dependent PBE0 edges for the vibrating glass. The channel is two mirrored halves, whose backs are capped with hydrogen and face each other across a gap.", "check_against_measurements": {"summary": "Barriers for holes were compared with 18 photoemission values from three groups, mostly of simple oxides on GaN. A change of insulator within one group's values was 0.63 eV off, against 1.03 eV for predicting no change, but among the metal oxides alone it was hardly better than predicting no change. Barriers for electrons failed the same check (1.6 eV off, no better than no change), and oxynitrides, the interface's own dipole and the other properties are unchecked.", "properties": {"barrier for holes": {"bar": "missed, with an error in a change of 0.63 eV, where 0.5 was allowed and predicting no change gives 1.03", "least_change_taken_as_resolved": "0.65 eV"}}, "failed": {"barrier for electrons": "an error in a change of 1.63 eV, against a bar of 0.50 and 1.60 for predicting no change"}}, "known_limit": "Against 12 measured cases on GaN and SiC, ten of this method's conduction edges were within about 0.8 eV, as often high as low. MgO's was about 3 eV too low, and that of an oxide of Al and Ti 1.5 eV too high. So a change in the barrier for electrons between insulators was no better than predicting none.", "caveats": ["By our own rule, a cell is partly crystallised if its cations' strongest Bragg peak is over half a perfect crystal's. Glassy ones have 0.15 to 0.4 of it, and some lie between.", "The hybrid's gaps of these glasses can miss those of real films by about 2 eV either way. Silica's is 9.9 eV against a measured 8.9 (Afanas'ev and Stesmans, 2000), and MgO's barriers on GaN are 2.3 eV for holes and 0.1 for electrons, against a measured 1.2 and 2.8 (Supardan and colleagues, 2019)."], "against_photoemission": "This very pair wasn't compared. In the check's TiO₂ on GaN, the insulator's conduction edge over the channel's valence edge is 0.53 eV above one group's measured value, and the barrier for holes is 0.34 eV above one group's measured value. This design may miss by another amount.", "quench_ps": 13.8, "partly_crystallised": false, "strongest_bragg_peak_of_the_cations": 0.238, "barriers_ev": {"electrons": 0.729, "holes": 0.784}, "r2scan_gap_at_one_k_point_ev": 2.375, "largest_force_left_ev_angstrom": 0.065, "structure_from_learned_potential": {"lattice_angstrom": [[9.567, 5.524, 0.0], [-9.567, 5.524, 0.0], [0.0, 0.0, 46.421]], "sites_fractional": [["Ga", 0.9915, 0.4922, 0.6048], ["Ga", 0.1611, 0.8303, 0.6023], ["Ga", 0.9924, 0.9943, 0.6057], ["Ga", 0.1637, 0.3323, 0.6037], ["Ga", 0.3314, 0.665, 0.6029], ["Ga", 0.3321, 0.162, 0.6056], ["Ga", 0.4964, 0.4974, 0.603], ["Ga", 0.6641, 0.8345, 0.6045], ["Ga", 0.4937, 0.9947, 0.6036], ["Ga", 0.6632, 0.3317, 0.6036], ["Ga", 0.8322, 0.6645, 0.6037], ["Ga", 0.8301, 0.1613, 0.6038], ["N", 0.1604, 0.6604, 0.5914], ["N", 0.3297, 0.9967, 0.5895], ["N", 0.1631, 0.1631, 0.5927], ["N", 0.3288, 0.497, 0.5896], ["N", 0.4977, 0.831, 0.5895], ["N", 0.495, 0.3295, 0.5905], ["N", 0.6646, 0.6665, 0.5915], ["N", 0.8302, 0.9964, 0.5898], ["N", 0.6627, 0.1627, 0.5914], ["N", 0.8308, 0.4977, 0.5896], ["N", 0.9958, 0.8322, 0.5897], ["N", 0.9968, 0.3298, 0.5901], ["Ga", 0.1655, 0.6654, 0.5487], ["Ga", 0.3332, 0.0, 0.5481], ["Ga", 0.1662, 0.1657, 0.5494], ["Ga", 0.3326, 0.4995, 0.548], ["Ga", 0.5002, 0.8333, 0.5481], ["Ga", 0.4991, 0.3324, 0.5485], ["Ga", 0.6668, 0.6672, 0.5488], ["Ga", 0.8333, 0.9994, 0.5483], ["Ga", 0.6663, 0.1661, 0.5488], ["Ga", 0.8335, 0.4999, 0.5482], ["Ga", 0.9992, 0.8335, 0.5482], ["Ga", 0.9997, 0.3332, 0.5484], ["N", 0.0, 0.5, 0.5347], ["N", 0.1667, 0.8333, 0.5347], ["N", 0.0, 0.0, 0.5347], ["N", 0.1667, 0.3333, 0.5347], ["N", 0.3333, 0.6667, 0.5347], ["N", 0.3333, 0.1667, 0.5347], ["N", 0.5, 0.5, 0.5347], ["N", 0.6667, 0.8333, 0.5347], ["N", 0.5, 0.0, 0.5347], ["N", 0.6667, 0.3333, 0.5347], ["N", 0.8333, 0.6667, 0.5347], ["N", 0.8333, 0.1667, 0.5347], ["Ga", 0.0, 0.5, 0.4925], ["Ga", 0.1667, 0.8333, 0.4925], ["Ga", 0.0, 0.0, 0.4925], ["Ga", 0.1667, 0.3333, 0.4925], ["Ga", 0.3333, 0.6667, 0.4925], ["Ga", 0.3333, 0.1667, 0.4925], ["Ga", 0.5, 0.5, 0.4925], ["Ga", 0.6667, 0.8333, 0.4925], ["Ga", 0.5, 0.0, 0.4925], ["Ga", 0.6667, 0.3333, 0.4925], ["Ga", 0.8333, 0.6667, 0.4925], ["Ga", 0.8333, 0.1667, 0.4925], ["N", 0.1667, 0.6667, 0.4787], ["N", 0.3333, 1.0, 0.4787], ["N", 0.1667, 0.1667, 0.4787], ["N", 0.3333, 0.5, 0.4787], ["N", 0.5, 0.8333, 0.4787], ["N", 0.5, 0.3333, 0.4787], ["N", 0.6667, 0.6667, 0.4787], ["N", 0.8333, 1.0, 0.4787], ["N", 0.6667, 0.1667, 0.4787], ["N", 0.8333, 0.5, 0.4787], ["N", 0.0, 0.8333, 0.4787], ["N", 1.0, 0.3333, 0.4787], ["Ga", 0.1667, 0.6667, 0.4366], ["Ga", 0.3333, 1.0, 0.4366], ["Ga", 0.1667, 0.1667, 0.4366], ["Ga", 0.3333, 0.5, 0.4366], ["Ga", 0.5, 0.8333, 0.4366], ["Ga", 0.5, 0.3333, 0.4366], ["Ga", 0.6667, 0.6667, 0.4366], ["Ga", 0.8333, 1.0, 0.4366], ["Ga", 0.6667, 0.1667, 0.4366], ["Ga", 0.8333, 0.5, 0.4366], ["Ga", 0.0, 0.8333, 0.4366], ["Ga", 1.0, 0.3333, 0.4366], ["N", 0.0, 0.5, 0.4228], ["N", 0.1667, 0.8333, 0.4228], ["N", 0.0, 0.0, 0.4228], ["N", 0.1667, 0.3333, 0.4228], ["N", 0.3333, 0.6667, 0.4228], ["N", 0.3333, 0.1667, 0.4228], ["N", 0.5, 0.5, 0.4228], ["N", 0.6667, 0.8333, 0.4228], ["N", 0.5, 0.0, 0.4228], ["N", 0.6667, 0.3333, 0.4228], ["N", 0.8333, 0.6667, 0.4228], ["N", 0.8333, 0.1667, 0.4228], ["Ga", 0.0, 0.5, 0.3806], ["Ga", 0.1667, 0.8333, 0.3806], ["Ga", 0.0, 0.0, 0.3806], ["Ga", 0.1667, 0.3333, 0.3806], ["Ga", 0.3333, 0.6667, 0.3806], ["Ga", 0.3333, 0.1667, 0.3806], ["Ga", 0.5, 0.5, 0.3806], ["Ga", 0.6667, 0.8333, 0.3806], ["Ga", 0.5, 0.0, 0.3806], ["Ga", 0.6667, 0.3333, 0.3806], ["Ga", 0.8333, 0.6667, 0.3806], ["Ga", 0.8333, 0.1667, 0.3806], ["N", 0.1667, 0.6667, 0.3668], ["N", 0.3333, 1.0, 0.3668], ["N", 0.1667, 0.1667, 0.3668], ["N", 0.3333, 0.5, 0.3668], ["N", 0.5, 0.8333, 0.3668], ["N", 0.5, 0.3333, 0.3668], ["N", 0.6667, 0.6667, 0.3668], ["N", 0.8333, 1.0, 0.3668], ["N", 0.6667, 0.1667, 0.3668], ["N", 0.8333, 0.5, 0.3668], ["N", 0.0, 0.8333, 0.3668], ["N", 1.0, 0.3333, 0.3668], ["H", 0.3333, 1.0, 0.3449], ["H", 0.1667, 0.1667, 0.3449], ["H", 0.3333, 0.5, 0.3449], ["H", 0.5, 0.8333, 0.3449], ["H", 0.6667, 0.6667, 0.3449], ["H", 0.6667, 0.1667, 0.3449], ["H", 0.8333, 0.5, 0.3449], ["H", 0.0, 0.8333, 0.3449], ["H", 1.0, 0.3333, 0.3449], ["Ga", 0.9993, 0.5018, 0.9974], ["Ga", 0.1614, 0.8302, 0.0006], ["Ga", 0.9923, 0.9974, 0.0005], ["Ga", 0.1635, 0.3368, 0.0014], ["Ga", 0.3283, 0.667, 0.002], ["Ga", 0.3265, 0.1616, 0.0008], ["Ga", 0.4964, 0.4976, 0.9996], ["Ga", 0.6618, 0.832, 0.9994], ["Ga", 0.4953, 0.9977, 0.9992], ["Ga", 0.6606, 0.3294, 0.0001], ["Ga", 0.8292, 0.6639, 0.0005], ["Ga", 0.827, 0.1651, 0.0004], ["N", 0.1607, 0.665, 0.0145], ["N", 0.3283, 0.996, 0.0143], ["N", 0.1613, 0.1669, 0.0131], ["N", 0.333, 0.5016, 0.0145], ["N", 0.4975, 0.8334, 0.014], ["N", 0.4933, 0.3298, 0.0139], ["N", 0.663, 0.6659, 0.0131], ["N", 0.828, 0.998, 0.0138], ["N", 0.6611, 0.1635, 0.0141], ["N", 0.8294, 0.4953, 0.013], ["N", 0.9949, 0.8323, 0.0144], ["N", 0.9936, 0.3334, 0.0132], ["Ga", 0.1653, 0.6662, 0.0562], ["Ga", 0.3331, 0.9992, 0.056], ["Ga", 0.1661, 0.1667, 0.0558], ["Ga", 0.334, 0.5004, 0.0562], ["Ga", 0.5003, 0.834, 0.0559], ["Ga", 0.4994, 0.333, 0.0558], ["Ga", 0.6663, 0.6668, 0.0555], ["Ga", 0.8326, 0.9996, 0.0558], ["Ga", 0.6658, 0.1661, 0.0558], ["Ga", 0.8334, 0.499, 0.0553], ["Ga", 0.9995, 0.8332, 0.0561], ["Ga", 0.9987, 0.3339, 0.0556], ["N", 0.0, 0.5, 0.0697], ["N", 0.1667, 0.8333, 0.0697], ["N", 0.0, 0.0, 0.0697], ["N", 0.1667, 0.3333, 0.0697], ["N", 0.3333, 0.6667, 0.0697], ["N", 0.3333, 0.1667, 0.0697], ["N", 0.5, 0.5, 0.0697], ["N", 0.6667, 0.8333, 0.0697], ["N", 0.5, 0.0, 0.0697], ["N", 0.6667, 0.3333, 0.0697], ["N", 0.8333, 0.6667, 0.0697], ["N", 0.8333, 0.1667, 0.0697], ["Ga", 0.0, 0.5, 0.1119], ["Ga", 0.1667, 0.8333, 0.1119], ["Ga", 0.0, 0.0, 0.1119], ["Ga", 0.1667, 0.3333, 0.1119], ["Ga", 0.3333, 0.6667, 0.1119], ["Ga", 0.3333, 0.1667, 0.1119], ["Ga", 0.5, 0.5, 0.1119], ["Ga", 0.6667, 0.8333, 0.1119], ["Ga", 0.5, 0.0, 0.1119], ["Ga", 0.6667, 0.3333, 0.1119], ["Ga", 0.8333, 0.6667, 0.1119], ["Ga", 0.8333, 0.1667, 0.1119], ["N", 0.1667, 0.6667, 0.1257], ["N", 0.3333, 1.0, 0.1257], ["N", 0.1667, 0.1667, 0.1257], ["N", 0.3333, 0.5, 0.1257], ["N", 0.5, 0.8333, 0.1257], ["N", 0.5, 0.3333, 0.1257], ["N", 0.6667, 0.6667, 0.1257], ["N", 0.8333, 1.0, 0.1257], ["N", 0.6667, 0.1667, 0.1257], ["N", 0.8333, 0.5, 0.1257], ["N", 0.0, 0.8333, 0.1257], ["N", 1.0, 0.3333, 0.1257], ["Ga", 0.1667, 0.6667, 0.1678], ["Ga", 0.3333, 1.0, 0.1678], ["Ga", 0.1667, 0.1667, 0.1678], ["Ga", 0.3333, 0.5, 0.1678], ["Ga", 0.5, 0.8333, 0.1678], ["Ga", 0.5, 0.3333, 0.1678], ["Ga", 0.6667, 0.6667, 0.1678], ["Ga", 0.8333, 1.0, 0.1678], ["Ga", 0.6667, 0.1667, 0.1678], ["Ga", 0.8333, 0.5, 0.1678], ["Ga", 0.0, 0.8333, 0.1678], ["Ga", 1.0, 0.3333, 0.1678], ["N", 0.0, 0.5, 0.1816], ["N", 0.1667, 0.8333, 0.1816], ["N", 0.0, 0.0, 0.1816], ["N", 0.1667, 0.3333, 0.1816], ["N", 0.3333, 0.6667, 0.1816], ["N", 0.3333, 0.1667, 0.1816], ["N", 0.5, 0.5, 0.1816], ["N", 0.6667, 0.8333, 0.1816], ["N", 0.5, 0.0, 0.1816], ["N", 0.6667, 0.3333, 0.1816], ["N", 0.8333, 0.6667, 0.1816], ["N", 0.8333, 0.1667, 0.1816], ["Ga", 0.0, 0.5, 0.2238], ["Ga", 0.1667, 0.8333, 0.2238], ["Ga", 0.0, 0.0, 0.2238], ["Ga", 0.1667, 0.3333, 0.2238], ["Ga", 0.3333, 0.6667, 0.2238], ["Ga", 0.3333, 0.1667, 0.2238], ["Ga", 0.5, 0.5, 0.2238], ["Ga", 0.6667, 0.8333, 0.2238], ["Ga", 0.5, 0.0, 0.2238], ["Ga", 0.6667, 0.3333, 0.2238], ["Ga", 0.8333, 0.6667, 0.2238], ["Ga", 0.8333, 0.1667, 0.2238], ["N", 0.1667, 0.6667, 0.2376], ["N", 0.3333, 1.0, 0.2376], ["N", 0.1667, 0.1667, 0.2376], ["N", 0.3333, 0.5, 0.2376], ["N", 0.5, 0.8333, 0.2376], ["N", 0.5, 0.3333, 0.2376], ["N", 0.6667, 0.6667, 0.2376], ["N", 0.8333, 1.0, 0.2376], ["N", 0.6667, 0.1667, 0.2376], ["N", 0.8333, 0.5, 0.2376], ["N", 0.0, 0.8333, 0.2376], ["N", 1.0, 0.3333, 0.2376], ["H", 0.3333, 1.0, 0.2596], ["H", 0.1667, 0.1667, 0.2596], ["H", 0.3333, 0.5, 0.2596], ["H", 0.5, 0.8333, 0.2596], ["H", 0.6667, 0.6667, 0.2596], ["H", 0.6667, 0.1667, 0.2596], ["H", 0.8333, 0.5, 0.2596], ["H", 0.0, 0.8333, 0.2596], ["H", 1.0, 0.3333, 0.2596], ["Ti", 0.4873, 0.9574, 0.8871], ["Ti", 0.3693, 0.7831, 0.7782], ["O", 0.8534, 0.6564, 0.6429], ["O", 0.0451, 0.229, 0.7557], ["Ti", 0.1291, 0.9777, 0.9434], ["Ti", 0.9892, 0.313, 0.663], ["O", 0.7593, 0.1262, 0.852], ["O", 0.871, 0.5684, 0.7405], ["O", 0.2625, 0.3753, 0.914], ["Ti", 0.2949, 0.9734, 0.6637], ["O", 0.8584, 0.936, 0.7677], ["Ti", 0.2136, 0.5138, 0.9369], ["O", 0.4225, 0.6599, 0.6902], ["O", 0.055, 0.2583, 0.8578], ["O", 0.0576, 0.9177, 0.8639], ["O", 0.9912, 0.0836, 0.8097], ["O", 0.8132, 0.3707, 0.7009], ["O", 0.0301, 0.5443, 0.9578], ["Ti", 0.2513, 0.9281, 0.8319], ["O", 0.5638, 0.6432, 0.7258], ["B", 0.1779, 0.2404, 0.7554], ["O", 0.9877, 0.9957, 0.9598], ["O", 0.1289, 0.8289, 0.9608], ["O", 0.8121, 0.9128, 0.8668], ["O", 0.7166, 0.6472, 0.7746], ["O", 0.4569, 0.9558, 0.6428], ["O", 0.075, 0.4833, 0.8278], ["O", 0.1625, 0.3608, 0.6449], ["O", 0.3574, 0.3932, 0.6939], ["Ti", 0.4753, 0.8023, 0.9378], ["O", 0.0616, 0.4184, 0.6968], ["O", 0.836, 0.6343, 0.8557], ["O", 0.9533, 0.4433, 0.6444], ["O", 0.9394, 0.8122, 0.8097], ["Ti", 0.445, 0.4462, 0.7281], ["O", 0.363, 0.8282, 0.9099], ["O", 0.4392, 0.2864, 0.9166], ["O", 0.6306, 0.8597, 0.6964], ["O", 0.4962, 0.4861, 0.9604], ["Ti", 0.4649, 0.4692, 0.9233], ["O", 0.6847, 0.5071, 0.6915], ["O", 0.1979, 0.0466, 0.8135], ["Ti", 0.906, 0.2892, 0.8425], ["O", 0.86, 0.153, 0.6426], ["O", 0.3208, 0.6883, 0.9625], ["Ti", 0.4838, 0.1571, 0.9424], ["O", 0.6516, 0.8468, 0.9591], ["O", 0.1328, 0.7471, 0.8419], ["O", 0.7875, 0.1452, 0.748], ["O", 0.1509, 0.8388, 0.6418], ["Ti", 0.8533, 0.0958, 0.7817], ["Ti", 0.6876, 0.7893, 0.7861], ["B", 0.0884, 0.9249, 0.8922], ["O", 0.348, 0.8957, 0.8044], ["O", 0.1701, 0.3894, 0.9637], ["B", 0.5483, 0.7233, 0.7061], ["O", 0.072, 0.4307, 0.9088], ["O", 0.6222, 0.2905, 0.9614], ["O", 0.5375, 0.3562, 0.738], ["O", 0.3554, 0.6681, 0.6425], ["Ti", 0.0538, 0.975, 0.7834], ["O", 0.6958, 0.7723, 0.825], ["O", 0.4658, 0.4919, 0.6419], ["Ti", 0.0884, 0.2838, 0.8981], ["O", 0.5203, 0.868, 0.8571], ["O", 0.0452, 0.833, 0.7619], ["Ti", 0.7947, 0.0182, 0.9362], ["O", 0.5098, 0.7443, 0.7787], ["O", 0.9073, 0.2703, 0.802], ["O", 0.4184, 0.6262, 0.9222], ["O", 0.3722, 0.8801, 0.6913], ["O", 0.1564, 0.9443, 0.6888], ["O", 0.3759, 0.0194, 0.8615], ["Ti", 0.4861, 0.8267, 0.6644], ["Ti", 0.8724, 0.8116, 0.8462], ["O", 0.8107, 0.1433, 0.9607], ["Ti", 0.8284, 0.968, 0.6722], ["Ti", 0.9383, 0.2601, 0.7282], ["Ti", 0.3419, 0.4928, 0.6645], ["O", 0.6308, 0.9553, 0.9132], ["O", 0.2, 0.3503, 0.8061], ["Ti", 0.0991, 0.4326, 0.7917], ["O", 0.869, 0.8537, 0.6916], ["O", 0.0161, 0.8236, 0.9132], ["Ti", 0.6921, 0.9367, 0.8434], ["O", 0.2201, 0.6104, 0.7799], ["O", 0.6203, 0.5503, 0.8998], ["O", 0.6763, 0.3599, 0.6422], ["O", 0.6573, 0.8667, 0.6442], ["O", 0.8355, 0.6475, 0.9613], ["O", 0.4787, 0.9934, 0.9593], ["O", 0.1975, 0.044, 0.9048], ["Ti", 0.0204, 0.5495, 0.7172], ["O", 0.8528, 0.5226, 0.9106], ["O", 0.919, 0.1482, 0.6929], ["Ti", 0.9929, 0.813, 0.6721], ["Ti", 0.7129, 0.4318, 0.7224], ["Ti", 0.803, 0.4908, 0.6648], ["Ti", 0.7282, 0.4906, 0.8822], ["Ti", 0.4143, 0.2022, 0.88], ["O", 0.9148, 0.5577, 0.7996], ["Ti", 0.8923, 0.6738, 0.7752], ["O", 0.3385, 0.1293, 0.6443], ["O", 0.8584, 0.4145, 0.857], ["O", 0.579, 0.33, 0.8661], ["Ti", 0.9596, 0.646, 0.9385], ["O", 0.393, 0.8646, 0.7423], ["O", 0.9533, 0.9557, 0.6447], ["B", 0.3189, 0.8155, 0.7179], ["O", 0.0003, 0.43, 0.749], ["O", 0.2893, 0.3705, 0.7502], ["O", 0.6999, 0.9809, 0.8018], ["O", 0.1918, 0.6951, 0.7193], ["Ti", 0.9761, 0.5814, 0.8358], ["O", 0.2925, 0.2335, 0.8575], ["O", 0.5229, 0.1252, 0.9053], ["O", 0.9746, 0.6472, 0.6874], ["Ti", 0.1588, 0.2051, 0.8301], ["O", 0.9466, 0.1221, 0.9128], ["O", 0.3035, 0.1167, 0.9608], ["O", 0.1795, 0.1219, 0.7596]]}, "structure_after_r2scan": {"lattice_angstrom": [[9.567, 5.524, 0.0], [-9.567, 5.524, 0.0], [0.0, 0.0, 46.421]], "sites_fractional": [["Ga", 0.9959, 0.4952, 0.6049], ["Ga", 0.1658, 0.8336, 0.6024], ["Ga", 0.9974, 0.9975, 0.6055], ["Ga", 0.1692, 0.3361, 0.6039], ["Ga", 0.3362, 0.6685, 0.6035], ["Ga", 0.3365, 0.1648, 0.6057], ["Ga", 0.5011, 0.5006, 0.6033], ["Ga", 0.6688, 0.8377, 0.6043], ["Ga", 0.4984, 0.9982, 0.6031], ["Ga", 0.6677, 0.3353, 0.6046], ["Ga", 0.8372, 0.6678, 0.604], ["Ga", 0.8353, 0.1644, 0.6042], ["N", 0.165, 0.6635, 0.5916], ["N", 0.3336, 0.9996, 0.5894], ["N", 0.1678, 0.1665, 0.5927], ["N", 0.3338, 0.5007, 0.5898], ["N", 0.5017, 0.8336, 0.5895], ["N", 0.4997, 0.3327, 0.5908], ["N", 0.6692, 0.6693, 0.5915], ["N", 0.8349, 0.9997, 0.5899], ["N", 0.6679, 0.1668, 0.5917], ["N", 0.8347, 0.5004, 0.5898], ["N", 0.0004, 0.8351, 0.5897], ["N", 0.0016, 0.3328, 0.5903], ["Ga", 0.1661, 0.6657, 0.5488], ["Ga", 0.3335, 0.0004, 0.5481], ["Ga", 0.1668, 0.1662, 0.5494], ["Ga", 0.3331, 0.5, 0.5481], ["Ga", 0.5005, 0.8335, 0.5481], ["Ga", 0.4998, 0.3328, 0.5487], ["Ga", 0.6674, 0.6675, 0.5489], ["Ga", 0.8337, 0.9999, 0.5484], ["Ga", 0.6671, 0.1669, 0.549], ["Ga", 0.8337, 0.5002, 0.5484], ["Ga", 0.9997, 0.8338, 0.5482], ["Ga", 0.0002, 0.3335, 0.5485], ["N", 0.0, 0.5, 0.5347], ["N", 0.1667, 0.8333, 0.5347], ["N", 0.0, 0.0, 0.5347], ["N", 0.1667, 0.3333, 0.5347], ["N", 0.3333, 0.6667, 0.5347], ["N", 0.3333, 0.1667, 0.5347], ["N", 0.5, 0.5, 0.5347], ["N", 0.6667, 0.8333, 0.5347], ["N", 0.5, 0.0, 0.5347], ["N", 0.6667, 0.3333, 0.5347], ["N", 0.8333, 0.6667, 0.5347], ["N", 0.8333, 0.1667, 0.5347], ["Ga", 0.0, 0.5, 0.4925], ["Ga", 0.1667, 0.8333, 0.4925], ["Ga", 0.0, 0.0, 0.4925], ["Ga", 0.1667, 0.3333, 0.4925], ["Ga", 0.3333, 0.6667, 0.4925], ["Ga", 0.3333, 0.1667, 0.4925], ["Ga", 0.5, 0.5, 0.4925], ["Ga", 0.6667, 0.8333, 0.4925], ["Ga", 0.5, 0.0, 0.4925], ["Ga", 0.6667, 0.3333, 0.4925], ["Ga", 0.8333, 0.6667, 0.4925], ["Ga", 0.8333, 0.1667, 0.4925], ["N", 0.1667, 0.6667, 0.4787], ["N", 0.3333, 1.0, 0.4787], ["N", 0.1667, 0.1667, 0.4787], ["N", 0.3333, 0.5, 0.4787], ["N", 0.5, 0.8333, 0.4787], ["N", 0.5, 0.3333, 0.4787], ["N", 0.6667, 0.6667, 0.4787], ["N", 0.8333, 1.0, 0.4787], ["N", 0.6667, 0.1667, 0.4787], ["N", 0.8333, 0.5, 0.4787], ["N", 0.0, 0.8333, 0.4787], ["N", 1.0, 0.3333, 0.4787], ["Ga", 0.1667, 0.6667, 0.4366], ["Ga", 0.3333, 1.0, 0.4366], ["Ga", 0.1667, 0.1667, 0.4366], ["Ga", 0.3333, 0.5, 0.4366], ["Ga", 0.5, 0.8333, 0.4366], ["Ga", 0.5, 0.3333, 0.4366], ["Ga", 0.6667, 0.6667, 0.4366], ["Ga", 0.8333, 1.0, 0.4366], ["Ga", 0.6667, 0.1667, 0.4366], ["Ga", 0.8333, 0.5, 0.4366], ["Ga", 0.0, 0.8333, 0.4366], ["Ga", 1.0, 0.3333, 0.4366], ["N", 0.0, 0.5, 0.4228], ["N", 0.1667, 0.8333, 0.4228], ["N", 0.0, 0.0, 0.4228], ["N", 0.1667, 0.3333, 0.4228], ["N", 0.3333, 0.6667, 0.4228], ["N", 0.3333, 0.1667, 0.4228], ["N", 0.5, 0.5, 0.4228], ["N", 0.6667, 0.8333, 0.4228], ["N", 0.5, 0.0, 0.4228], ["N", 0.6667, 0.3333, 0.4228], ["N", 0.8333, 0.6667, 0.4228], ["N", 0.8333, 0.1667, 0.4228], ["Ga", 0.0, 0.5, 0.3806], ["Ga", 0.1667, 0.8333, 0.3806], ["Ga", 0.0, 0.0, 0.3806], ["Ga", 0.1667, 0.3333, 0.3806], ["Ga", 0.3333, 0.6667, 0.3806], ["Ga", 0.3333, 0.1667, 0.3806], ["Ga", 0.5, 0.5, 0.3806], ["Ga", 0.6667, 0.8333, 0.3806], ["Ga", 0.5, 0.0, 0.3806], ["Ga", 0.6667, 0.3333, 0.3806], ["Ga", 0.8333, 0.6667, 0.3806], ["Ga", 0.8333, 0.1667, 0.3806], ["N", 0.1667, 0.6667, 0.3668], ["N", 0.3333, 1.0, 0.3668], ["N", 0.1667, 0.1667, 0.3668], ["N", 0.3333, 0.5, 0.3668], ["N", 0.5, 0.8333, 0.3668], ["N", 0.5, 0.3333, 0.3668], ["N", 0.6667, 0.6667, 0.3668], ["N", 0.8333, 1.0, 0.3668], ["N", 0.6667, 0.1667, 0.3668], ["N", 0.8333, 0.5, 0.3668], ["N", 0.0, 0.8333, 0.3668], ["N", 1.0, 0.3333, 0.3668], ["H", 0.3333, 1.0, 0.3449], ["H", 0.1667, 0.1667, 0.3449], ["H", 0.3333, 0.5, 0.3449], ["H", 0.5, 0.8333, 0.3449], ["H", 0.6667, 0.6667, 0.3449], ["H", 0.6667, 0.1667, 0.3449], ["H", 0.8333, 0.5, 0.3449], ["H", 0.0, 0.8333, 0.3449], ["H", 1.0, 0.3333, 0.3449], ["Ga", 0.0014, 0.5037, 0.9986], ["Ga", 0.1655, 0.8323, 0.0009], ["Ga", 0.9968, 0.9989, 0.0004], ["Ga", 0.1682, 0.3394, 0.0009], ["Ga", 0.3333, 0.6689, 0.0011], ["Ga", 0.3313, 0.164, 0.0007], ["Ga", 0.5011, 0.4995, 0.9999], ["Ga", 0.6674, 0.8344, 0.9999], ["Ga", 0.4996, 0.9992, 0.9994], ["Ga", 0.6647, 0.3309, 0.0006], ["Ga", 0.8327, 0.6658, 1.0], ["Ga", 0.8322, 0.1671, 0.0006], ["N", 0.1668, 0.6677, 0.0144], ["N", 0.3328, 0.9983, 0.0143], ["N", 0.1655, 0.1687, 0.0129], ["N", 0.3374, 0.5038, 0.0144], ["N", 0.5016, 0.8349, 0.0139], ["N", 0.4972, 0.3313, 0.014], ["N", 0.6672, 0.6677, 0.0133], ["N", 0.8333, 0.0004, 0.0141], ["N", 0.6659, 0.1647, 0.0142], ["N", 0.8319, 0.4979, 0.0134], ["N", 0.9987, 0.8338, 0.0143], ["N", 0.9986, 0.3358, 0.0133], ["Ga", 0.1665, 0.6667, 0.056], ["Ga", 0.3336, 0.9995, 0.056], ["Ga", 0.1666, 0.167, 0.0556], ["Ga", 0.3345, 0.5009, 0.0561], ["Ga", 0.5004, 0.834, 0.0558], ["Ga", 0.4996, 0.3332, 0.0559], ["Ga", 0.6669, 0.667, 0.0555], ["Ga", 0.8332, 0.9999, 0.056], ["Ga", 0.6663, 0.1661, 0.0559], ["Ga", 0.8334, 0.4997, 0.0555], ["Ga", 0.9997, 0.8333, 0.056], ["Ga", 0.9995, 0.3341, 0.0556], ["N", 0.0, 0.5, 0.0697], ["N", 0.1667, 0.8333, 0.0697], ["N", 0.0, 0.0, 0.0697], ["N", 0.1667, 0.3333, 0.0697], ["N", 0.3333, 0.6667, 0.0697], ["N", 0.3333, 0.1667, 0.0697], ["N", 0.5, 0.5, 0.0697], ["N", 0.6667, 0.8333, 0.0697], ["N", 0.5, 0.0, 0.0697], ["N", 0.6667, 0.3333, 0.0697], ["N", 0.8333, 0.6667, 0.0697], ["N", 0.8333, 0.1667, 0.0697], ["Ga", 0.0, 0.5, 0.1119], ["Ga", 0.1667, 0.8333, 0.1119], ["Ga", 0.0, 0.0, 0.1119], ["Ga", 0.1667, 0.3333, 0.1119], ["Ga", 0.3333, 0.6667, 0.1119], ["Ga", 0.3333, 0.1667, 0.1119], ["Ga", 0.5, 0.5, 0.1119], ["Ga", 0.6667, 0.8333, 0.1119], ["Ga", 0.5, 0.0, 0.1119], ["Ga", 0.6667, 0.3333, 0.1119], ["Ga", 0.8333, 0.6667, 0.1119], ["Ga", 0.8333, 0.1667, 0.1119], ["N", 0.1667, 0.6667, 0.1257], ["N", 0.3333, 1.0, 0.1257], ["N", 0.1667, 0.1667, 0.1257], ["N", 0.3333, 0.5, 0.1257], ["N", 0.5, 0.8333, 0.1257], ["N", 0.5, 0.3333, 0.1257], ["N", 0.6667, 0.6667, 0.1257], ["N", 0.8333, 1.0, 0.1257], ["N", 0.6667, 0.1667, 0.1257], ["N", 0.8333, 0.5, 0.1257], ["N", 0.0, 0.8333, 0.1257], ["N", 1.0, 0.3333, 0.1257], ["Ga", 0.1667, 0.6667, 0.1678], ["Ga", 0.3333, 1.0, 0.1678], ["Ga", 0.1667, 0.1667, 0.1678], ["Ga", 0.3333, 0.5, 0.1678], ["Ga", 0.5, 0.8333, 0.1678], ["Ga", 0.5, 0.3333, 0.1678], ["Ga", 0.6667, 0.6667, 0.1678], ["Ga", 0.8333, 1.0, 0.1678], ["Ga", 0.6667, 0.1667, 0.1678], ["Ga", 0.8333, 0.5, 0.1678], ["Ga", 0.0, 0.8333, 0.1678], ["Ga", 1.0, 0.3333, 0.1678], ["N", 0.0, 0.5, 0.1816], ["N", 0.1667, 0.8333, 0.1816], ["N", 0.0, 0.0, 0.1816], ["N", 0.1667, 0.3333, 0.1816], ["N", 0.3333, 0.6667, 0.1816], ["N", 0.3333, 0.1667, 0.1816], ["N", 0.5, 0.5, 0.1816], ["N", 0.6667, 0.8333, 0.1816], ["N", 0.5, 0.0, 0.1816], ["N", 0.6667, 0.3333, 0.1816], ["N", 0.8333, 0.6667, 0.1816], ["N", 0.8333, 0.1667, 0.1816], ["Ga", 0.0, 0.5, 0.2238], ["Ga", 0.1667, 0.8333, 0.2238], ["Ga", 0.0, 0.0, 0.2238], ["Ga", 0.1667, 0.3333, 0.2238], ["Ga", 0.3333, 0.6667, 0.2238], ["Ga", 0.3333, 0.1667, 0.2238], ["Ga", 0.5, 0.5, 0.2238], ["Ga", 0.6667, 0.8333, 0.2238], ["Ga", 0.5, 0.0, 0.2238], ["Ga", 0.6667, 0.3333, 0.2238], ["Ga", 0.8333, 0.6667, 0.2238], ["Ga", 0.8333, 0.1667, 0.2238], ["N", 0.1667, 0.6667, 0.2376], ["N", 0.3333, 1.0, 0.2376], ["N", 0.1667, 0.1667, 0.2376], ["N", 0.3333, 0.5, 0.2376], ["N", 0.5, 0.8333, 0.2376], ["N", 0.5, 0.3333, 0.2376], ["N", 0.6667, 0.6667, 0.2376], ["N", 0.8333, 1.0, 0.2376], ["N", 0.6667, 0.1667, 0.2376], ["N", 0.8333, 0.5, 0.2376], ["N", 0.0, 0.8333, 0.2376], ["N", 1.0, 0.3333, 0.2376], ["H", 0.3333, 1.0, 0.2596], ["H", 0.1667, 0.1667, 0.2596], ["H", 0.3333, 0.5, 0.2596], ["H", 0.5, 0.8333, 0.2596], ["H", 0.6667, 0.6667, 0.2596], ["H", 0.6667, 0.1667, 0.2596], ["H", 0.8333, 0.5, 0.2596], ["H", 0.0, 0.8333, 0.2596], ["H", 1.0, 0.3333, 0.2596], ["Ti", 0.5197, 0.9686, 0.887], ["Ti", 0.4021, 0.7994, 0.7781], ["O", 0.8675, 0.6666, 0.6429], ["O", 0.0818, 0.2552, 0.7569], ["Ti", 0.1419, 0.9841, 0.9431], ["Ti", 0.0035, 0.3215, 0.6629], ["O", 0.7974, 0.1435, 0.8525], ["O", 0.9071, 0.594, 0.7398], ["O", 0.2931, 0.3848, 0.9145], ["Ti", 0.309, 0.9827, 0.6636], ["O", 0.8981, 0.9551, 0.7681], ["Ti", 0.2507, 0.518, 0.9359], ["O", 0.4463, 0.6774, 0.6901], ["O", 0.09, 0.275, 0.8578], ["O", 0.098, 0.9333, 0.8635], ["O", 0.0291, 0.1011, 0.8103], ["O", 0.8309, 0.3897, 0.7011], ["O", 0.0248, 0.5502, 0.9602], ["Ti", 0.2827, 0.9421, 0.8321], ["O", 0.5907, 0.6692, 0.7263], ["B", 0.216, 0.2687, 0.7565], ["O", 0.9949, 0.9979, 0.9596], ["O", 0.1395, 0.8361, 0.9611], ["O", 0.8539, 0.9319, 0.8668], ["O", 0.7574, 0.6692, 0.7745], ["O", 0.4682, 0.9649, 0.6423], ["O", 0.1122, 0.4998, 0.8273], ["O", 0.1757, 0.3699, 0.6449], ["O", 0.3753, 0.4122, 0.6949], ["Ti", 0.5016, 0.8112, 0.9373], ["O", 0.082, 0.4346, 0.6959], ["O", 0.8723, 0.6507, 0.8552], ["O", 0.9641, 0.4513, 0.6446], ["O", 0.9848, 0.8323, 0.8097], ["Ti", 0.4734, 0.4719, 0.728], ["O", 0.3923, 0.8366, 0.9086], ["O", 0.4674, 0.2966, 0.9165], ["O", 0.6513, 0.881, 0.6961], ["O", 0.5115, 0.4906, 0.9607], ["Ti", 0.497, 0.4797, 0.923], ["O", 0.7096, 0.5324, 0.6921], ["O", 0.2376, 0.0675, 0.8134], ["Ti", 0.9429, 0.3069, 0.842], ["O", 0.8707, 0.1608, 0.643], ["O", 0.341, 0.6892, 0.9613], ["Ti", 0.4969, 0.1601, 0.9424], ["O", 0.6703, 0.8554, 0.9599], ["O", 0.1699, 0.7605, 0.8433], ["O", 0.8235, 0.162, 0.7484], ["O", 0.1634, 0.8485, 0.6419], ["Ti", 0.8895, 0.1135, 0.7815], ["Ti", 0.7234, 0.8085, 0.7859], ["B", 0.1209, 0.9362, 0.8921], ["O", 0.3796, 0.9093, 0.8046], ["O", 0.1843, 0.3941, 0.9633], ["B", 0.5722, 0.7447, 0.7059], ["O", 0.105, 0.442, 0.9091], ["O", 0.6323, 0.2923, 0.9621], ["O", 0.566, 0.383, 0.7386], ["O", 0.365, 0.677, 0.6431], ["Ti", 0.0964, 0.9983, 0.7832], ["O", 0.738, 0.7918, 0.8246], ["O", 0.4786, 0.5027, 0.6424], ["Ti", 0.1179, 0.2932, 0.8979], ["O", 0.5609, 0.8826, 0.8574], ["O", 0.0888, 0.8569, 0.762], ["Ti", 0.8238, 0.0259, 0.9371], ["O", 0.5428, 0.7607, 0.7803], ["O", 0.9426, 0.288, 0.8018], ["O", 0.4535, 0.6381, 0.9217], ["O", 0.3939, 0.8969, 0.6914], ["O", 0.1705, 0.9535, 0.6889], ["O", 0.4105, 0.0325, 0.861], ["Ti", 0.5019, 0.8394, 0.6638], ["Ti", 0.9116, 0.829, 0.8458], ["O", 0.8317, 0.1492, 0.9609], ["Ti", 0.8443, 0.982, 0.6724], ["Ti", 0.9721, 0.2813, 0.7286], ["Ti", 0.3561, 0.5062, 0.6648], ["O", 0.6597, 0.9642, 0.9138], ["O", 0.2369, 0.3684, 0.8065], ["Ti", 0.1345, 0.4481, 0.791], ["O", 0.886, 0.8687, 0.6918], ["O", 0.0365, 0.8366, 0.9125], ["Ti", 0.7326, 0.9552, 0.8435], ["O", 0.2529, 0.627, 0.7792], ["O", 0.6519, 0.5643, 0.8993], ["O", 0.6869, 0.3691, 0.6431], ["O", 0.6688, 0.8739, 0.6439], ["O", 0.8434, 0.6608, 0.9607], ["O", 0.4905, 0.9969, 0.9595], ["O", 0.2308, 0.05, 0.9058], ["Ti", 0.0457, 0.5694, 0.7158], ["O", 0.8755, 0.5298, 0.9104], ["O", 0.9431, 0.1654, 0.6926], ["Ti", 0.0079, 0.8263, 0.6715], ["Ti", 0.7411, 0.4601, 0.7229], ["Ti", 0.8186, 0.5013, 0.6647], ["Ti", 0.7599, 0.5055, 0.8813], ["Ti", 0.4488, 0.2141, 0.8797], ["O", 0.9539, 0.5763, 0.7987], ["Ti", 0.9338, 0.6974, 0.7752], ["O", 0.3498, 0.1381, 0.6443], ["O", 0.896, 0.4321, 0.8565], ["O", 0.6134, 0.3411, 0.8658], ["Ti", 0.9711, 0.654, 0.9396], ["O", 0.4236, 0.8786, 0.7421], ["O", 0.9673, 0.965, 0.6447], ["B", 0.3447, 0.8328, 0.718], ["O", 0.0275, 0.4473, 0.7482], ["O", 0.3244, 0.4011, 0.7519], ["O", 0.7372, 0.9998, 0.802], ["O", 0.2157, 0.7148, 0.7197], ["Ti", 0.0137, 0.5982, 0.8352], ["O", 0.3241, 0.2461, 0.8589], ["O", 0.5477, 0.1322, 0.906], ["O", 0.9955, 0.6598, 0.6862], ["Ti", 0.1964, 0.2226, 0.8301], ["O", 0.9785, 0.1352, 0.9138], ["O", 0.3144, 0.1223, 0.9608], ["O", 0.2196, 0.1512, 0.7602]]}, "definitions": "The barrier for holes is the channel's valence edge less the insulator's, and that for electrons is the insulator's conduction edge less the channel's. By our own rule, the glass's valence edge passes over one filled level for every 20 anions, which in oxides usually puts it 0.2 to 0.7 eV under the highest, and with nitrogen can put it further. Its conduction edge passes over up to as many empty levels that are spread over fewer than ten atoms.", "run_times": ["r²SCAN and HSE06 on the channel's crystal (4 atoms): 11 s on 16 vCPUs (Intel Xeon).", "melt, quench and vibrations of the glass with PET-MAD, 6 runs (106 atoms): 2,119 to 2,227 s each on 4 vCPUs (AMD EPYC).", "r²SCAN relaxation of the glass in the DFT code, 6 runs (106 atoms): 169 to 763 s each on 16 vCPUs (AMD EPYC, Intel Xeon).", "levels of the glass in the DFT code, once with HSE06 and twice with dielectric-dependent PBE0, 6 runs (106 atoms): 281 to 658 s each on 16 vCPUs (AMD EPYC, Intel Xeon).", "melt and quench of the insulator on the channel with PET-MAD, 10 runs (289 atoms): 703 to 2,804 s each on 16 vCPUs (AMD EPYC, Intel Xeon).", "r²SCAN relaxation of the stack in the DFT code, 10 runs (379 atoms): 392 to 1,318 s each on 16 vCPUs (AMD EPYC, Intel Xeon)."]}